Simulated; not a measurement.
{"formula": "CePa9O20", "space_group": "P-1", "property": "electric field gradients and quadrupole couplings", "method": {"name": "r²SCAN", "program": "dft", "known_error": "In our tests on 74 crystals, none a known magnet or with a U, 83 quadrupole couplings lay typically 10% from the measured ones, but small ones can be far off, and in four salts with nearly degenerate d orbitals Fe's Mössbauer splittings were mostly 1.6 to 3 times too large."}, "notes": ["The gradients are for atoms at rest. Vzz is the tensor's principal value of largest size. A coupling is the size of eQVzz/h, for the isotope's tabulated quadrupole moment Q (Stone, IAEA, INDC(NDS)-0833, 2021). A site's number counts its element's sites in the structure's order.", "Spin–orbit coupling is left out, which can move the gradients at and beside Ce and Pa. In our tests it moved some heavy elements' by next to nothing, and Bi's in Bi₂Se₃ by over half.", "The remaining notes are on the crystal's structure and ground state.", "Few compounds of Pa have been made, so a missing competing phase is likelier than usual.", "r²SCAN leaves the 4f electron of trivalent Ce at the Fermi level, which can make an insulator a metal. A partly filled 4f shell has several states in r²SCAN, and a calculation can end in one that is up to 0.1 eV per atom above the lowest.", "A partly filled 5f shell has several states in r²SCAN, and a calculation can end in one that is up to 0.1 eV per atom above the lowest, with another gap and another ranking of the magnetic orders.", "r²SCAN can give a metal moments that are too large, or that the real one lacks, and can choose the wrong order."], "caution": "Some of these results are doubtful; see the notes after them.", "values": {"sites": {"Ce": {"Vzz_1e21_V_per_m2": null}, "Pa1": {"Vzz_1e21_V_per_m2": null}, "Pa2": {"Vzz_1e21_V_per_m2": null}, "Pa3": {"Vzz_1e21_V_per_m2": null}, "Pa4": {"Vzz_1e21_V_per_m2": null}, "Pa5": {"Vzz_1e21_V_per_m2": null}, "O1": {"Vzz_1e21_V_per_m2": -0.35, "asymmetry": 0.46, "isotope": "17O", "quadrupole_coupling_size_MHz": 0.218, "highest_NQR_line_MHz": 0.063}, "O2": {"Vzz_1e21_V_per_m2": -0.2, "asymmetry": 0.9, "isotope": "17O", "quadrupole_coupling_size_MHz": 0.124, "highest_NQR_line_MHz": 0.033}, "O3": {"Vzz_1e21_V_per_m2": -0.5, "asymmetry": 0.73, "isotope": "17O", "quadrupole_coupling_size_MHz": 0.311, "highest_NQR_line_MHz": 0.086}, "O4": {"Vzz_1e21_V_per_m2": -0.55, "asymmetry": 0.76, "Vzz_axis": "towards a neighbouring Pa", "isotope": "17O", "quadrupole_coupling_size_MHz": 0.343, "highest_NQR_line_MHz": 0.094}, "O5": {"Vzz_1e21_V_per_m2": -0.57, "asymmetry": 0.63, "isotope": "17O", "quadrupole_coupling_size_MHz": 0.355, "highest_NQR_line_MHz": 0.1}, "O6": {"Vzz_1e21_V_per_m2": -0.4, "asymmetry": 0.25, "isotope": "17O", "quadrupole_coupling_size_MHz": 0.246, "highest_NQR_line_MHz": 0.073}, "O7": {"Vzz_1e21_V_per_m2": -0.36, "asymmetry": 0.81, "isotope": "17O", "quadrupole_coupling_size_MHz": 0.221, "highest_NQR_line_MHz": 0.06}, "O8": {"Vzz_1e21_V_per_m2": -0.42, "asymmetry": 0.88, "isotope": "17O", "quadrupole_coupling_size_MHz": 0.259, "highest_NQR_line_MHz": 0.07}, "O9": {"Vzz_1e21_V_per_m2": 0.4, "asymmetry": 0.79, "isotope": "17O", "quadrupole_coupling_size_MHz": 0.249, "highest_NQR_line_MHz": 0.068}, "O10": {"Vzz_1e21_V_per_m2": 0.42, "asymmetry": 0.84, "isotope": "17O", "quadrupole_coupling_size_MHz": 0.259, "highest_NQR_line_MHz": 0.07}}}, "structure": {"cell": {"a": 6.713, "b": 7.762, "c": 8.675, "alpha": 103.13, "beta": 97.47, "gamma": 106.71}, "sites": [["Ce", "1a", 0, 0, 0], ["Pa", "1c", 0, 0.5, 0], ["Pa", "2i", 0.2004, 0.3996, 0.3995], ["Pa", "2i", 0.2004, 0.9006, 0.4004], ["Pa", "2i", 0.3994, 0.3, 0.801], ["Pa", "2i", 0.4, 0.8003, 0.8003], ["O", "2i", 0.051, 0.2349, 0.8456], ["O", "2i", 0.0528, 0.7124, 0.8428], ["O", "2i", 0.1472, 0.1739, 0.5501], ["O", "2i", 0.1512, 0.6749, 0.5438], ["O", "2i", 0.2578, 0.6265, 0.2487], ["O", "2i", 0.2598, 0.1294, 0.2593], ["O", "2i", 0.3531, 0.5745, 0.9504], ["O", "2i", 0.36, 0.0791, 0.9457], ["O", "2i", 0.4476, 0.0266, 0.6476], ["O", "2i", 0.4445, 0.5202, 0.6494]], "relaxed_in": "r²SCAN", "starting_structure": "a guess, made by putting other elements into another crystal's structure, and relaxing or resizing it with learned potentials"}, "ground_state": {"method": "r²SCAN", "program": "dft", "energy_above_hull_meV_per_atom": 0, "magnetic_order": "ferrimagnetic", "kind_of_order_is_decided_in_this_method": false}, "notes_on_the_results": {"notes": ["In 10²¹ V/m², Vzz comes out as −1.38 (asymmetry 0.86) at Ce, −6.96 (asymmetry 0.96) at Pa1, +7.88 (asymmetry 0.36) at Pa2, +4.47 (asymmetry 0.29) at Pa3, +5.12 (asymmetry 0.77) at Pa4 and +6.16 (asymmetry 0.53) at Pa5. That isn't given as a value, since the f shell may be partly filled, and this calculation can't be relied on for which of its orbitals are filled.", "By Löwdin's projections, O3's p orbital along the axis of Vzz holds 1.61 electrons, and the two across it 1.60 each on average; O4's p orbital along the axis of Vzz holds 1.61 electrons, and the two across it 1.60 each on average; O5's p orbital along the axis of Vzz holds 1.61 electrons, and the two across it 1.60 each on average. These counts move charge from anions to cations, so they compare only between sites with like neighbours, and to about 0.03 electron. In our tests an imbalance of under 0.2 electron followed the gradient poorly.", "The gradients are those of the magnetic state, whose order, uneven filling of the orbitals or slight distortion can give a site a gradient or an asymmetry that the structure's symmetry forbids. Where it makes a site's atoms differ, the largest is given. Vzz runs from −0.35 to +0.18 at O1, from −0.20 to +0.16 at O2, from −0.50 to −0.26 at O3, from −0.55 to −0.50 at O4, from −0.57 to −0.40 at O5, from −0.40 to +0.16 at O6, from −0.36 to +0.25 at O7, from −0.42 to −0.26 at O8, from +0.26 to +0.40 at O9, from −0.30 to +0.42 at O10, from +7.34 to +7.88 at Pa2, from +2.67 to +4.47 at Pa3, from −3.30 to +5.12 at Pa4 and from −4.40 to +6.16 at Pa5. An NQR line leaves out the hyperfine field of that order, which would split it.", "Where the asymmetry is near 1, Vzz's sign and axis say little.", "The remaining notes are on the crystal's structure and ground state.", "The ground state's moments on protactinium are the spins alone, without the orbital moments that spin–orbit coupling brings. The real moments on protactinium, and their order, may be quite different, or they may vanish.", "The magnetic order is undecided, since the lowest states are too close to rank with confidence.", "In its magnetic order, a distortion shifts atoms by up to 0.02 Å, which is averaged out in the structure that is given.", "r²SCAN puts the filled 5f levels of protactinium too high and the empty ones too low, which can close a gap, and then makes its magnetic order unreliable. Such salts are usually insulators, so the real crystal may well have a gap.", "Spin–orbit coupling takes the ground state's density of states at the Fermi level from 0.16 to 0.93 per eV per atom. So large a change may come from a sharp peak, and is then unreliable."]}, "run_times": {"this_property": ["r²SCAN single point with electric field gradients, with its SCF unconverged, 2 runs (30 atoms, spin-polarised): 32 min (144 k-points) and 60 min (252 k-points) on 16 vCPUs (Intel Xeon).", "r²SCAN single point with electric field gradients (30 atoms, 252 k-points, spin-polarised): 74 min on 16 vCPUs (Intel Xeon).", "r²SCAN single point with electric field gradients (30 atoms, 144 k-points, spin-polarised): 20 min on 32 vCPUs (Intel Xeon).", "r²SCAN single point, with its SCF unconverged (30 atoms, 480 k-points, spin-polarised): 1.9 h on 16 vCPUs (Intel Xeon).", "r²SCAN single point, out of memory (30 atoms, 480 k-points, spin-polarised): 7 s on 32 vCPUs (Intel Xeon).", "r²SCAN single point (30 atoms, 480 k-points, spin-polarised): 2.8 h on 16 vCPUs (Intel Xeon).", "Together these used 130 vCPU-hours."]}}